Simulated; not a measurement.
{"material": "amorphous Sb₉Te₅₄Se₃₇", "nominal_atomic_percent": {"Sb": 9.0, "Se": 37.0, "Te": 54.0}, "how_its_cells_were_made": "A learned potential (a NEP) cooled 6 melts of about 99 atoms (starting temperature 1200 K) at 0.7 K/ps, under 0.3 GPa, and another, PET-MAD, annealed them. VASP, in r²SCAN+rVV10 without spin, then relaxed each glass's atoms and volume at 0 K. The melts were cooled under a load, which was chosen to bring six trial glasses near their measured densities. So fast a quench leaves more disorder than a real glass has, and the composition may really crystallise or unmix.", "cell": "Number 6 of 6. One cell's values scatter about the glass's.", "atoms_in_the_cell": {"Sb": 10, "Se": 37, "Te": 54}, "structure": {"method": "A learned potential's quench, last relaxed in r²SCAN+rVV10 by our DFT code.", "cubic_cell_side_angstrom": 15.064, "positions_angstrom": {"Sb": [[7.69, 6.2, 4.87], [6.95, 9.73, 6.72], [6.63, 1.55, 4.17], [6.75, 6.52, 8.77], [11.21, 13.13, 10.11], [6.15, 6.93, 13.09], [13.44, 0.26, 7.02], [3.99, 7.42, 5.71], [15.06, 6.83, 8.1], [8.72, 0.74, 11.38]], "Se": [[10.42, 7.75, 4.03], [13.11, 12.0, 2.6], [1.88, 1.83, 1.23], [1.44, 8.95, 8.88], [13.19, 12.77, 7.68], [8.57, 7.47, 7.15], [0.67, 0.18, 5.75], [8.85, 3.96, 5.6], [5.92, 8.83, 4.45], [1.06, 9.87, 11.02], [0.64, 7.7, 5.8], [11.39, 11.25, 5.57], [5.57, 5.34, 6.14], [12.38, 8.07, 7.21], [1.86, 12.47, 13.19], [13.27, 14.65, 11.19], [5.18, 8.58, 8.33], [12.31, 14.78, 4.7], [11.74, 10.54, 12.35], [15.06, 12.63, 9.13], [4.17, 6.18, 14.75], [4.12, 2.01, 4.37], [6.56, 4.7, 2.53], [8.24, 7.74, 10.77], [4.39, 6.15, 11.3], [3.06, 6.49, 3.32], [9.97, 0.0, 8.99], [9.07, 3.38, 11.16], [4.86, 11.61, 6.41], [12.52, 6.05, 0.84], [8.31, 12.99, 4.83], [6.21, 0.68, 10.2], [7.11, 1.29, 13.91], [3.59, 13.99, 1.41], [0.62, 6.43, 13.1], [7.14, 0.53, 6.51], [13.86, 2.5, 3.91]], "Te": [[8.01, 10.25, 10.37], [13.23, 10.5, 0.54], [0.23, 13.35, 2.17], [13.29, 12.69, 13.5], [2.78, 14.45, 7.13], [5.2, 6.8, 1.96], [0.65, 2.07, 9.21], [2.53, 0.08, 10.0], [9.31, 12.72, 12.57], [5.61, 13.3, 8.24], [13.49, 8.61, 12.67], [2.41, 11.86, 0.41], [0.64, 9.11, 1.37], [3.18, 0.25, 13.04], [4.27, 12.3, 10.59], [5.44, 3.79, 11.22], [4.1, 12.74, 3.7], [10.87, 14.02, 14.49], [12.07, 9.47, 9.36], [9.53, 10.23, 4.13], [11.68, 1.69, 11.28], [12.69, 7.8, 2.88], [2.63, 5.51, 8.1], [11.59, 3.71, 4.4], [10.31, 1.25, 4.95], [7.99, 10.68, 1.28], [1.32, 10.42, 3.61], [3.92, 2.91, 13.38], [5.64, 13.82, 12.56], [5.28, 10.18, 0.59], [0.33, 2.55, 12.88], [2.3, 8.32, 12.66], [8.63, 0.75, 0.73], [0.6, 4.04, 0.95], [14.23, 14.96, 0.21], [8.37, 6.85, 1.04], [1.75, 3.18, 6.92], [6.01, 2.25, 8.1], [8.67, 4.73, 14.3], [4.22, 2.78, 1.88], [5.51, 9.74, 12.97], [6.71, 13.78, 3.11], [12.74, 2.78, 13.61], [13.71, 9.54, 5.48], [9.55, 9.0, 14.67], [9.88, 10.79, 8.25], [11.6, 6.77, 13.62], [8.96, 3.73, 8.48], [12.95, 4.05, 6.93], [0.27, 4.57, 3.62], [11.29, 5.31, 8.65], [0.86, 4.61, 11.12], [10.16, 3.18, 0.95], [1.89, 11.79, 7.62]]}}, "density": {"method": "The volume that VASP's r²SCAN+rVV10 gave after the learned potential's quench.", "known_error": "It was about 4% under the measured density in 32 chalcogenide glasses and films.", "g_per_cm3": 5.36}, "thermal_conductivity": {"method": "Calculated by the harmonic theory of Allen and Feldman, in r²SCAN+rVV10 without spin, by our plane-wave PAW DFT code. That relaxed the cell's atoms again at its volume, to 0.003 eV/Å, and found its force constants by perturbation theory, at 300 eV and Γ. They were interpolated to 4×4×4 wavevectors. The long-ranged forces of the Born charges are left out in this cell, where the filled and empty levels at that k-point, which may be a defect's, lie within 0.5 eV, and the levels there are smeared by 0.05 eV. A mode's diffusivity sums its couplings to the others by the heat flux, and we gave that sum's delta function a Gaussian's standard deviation of 0.28 meV, which is four spacings of the lower half of the modes. The modes have Bose–Einstein statistics, and the structure is frozen at every temperature. Anharmonicity, the long free paths of sound waves, any electrons' heat and a film's interfaces are left out.", "known_error": "It usually reads low, and it failed its check on changes. For about 35 chalcogenide glasses and films at room temperature, it gave a median of about 0.75 of the measured value, and 0.6 to 1.15 for eight in ten. Most bulk selenides read about 0.7, as did Ge₂Sb₂Te₅, the best-measured film, while one laboratory's films and two Te-rich glasses mostly read high. It followed the changes among bulk Ge–Ga–Se glasses, but among like tellurides it did worse than assuming none. Other temperatures are unchecked, and many such glasses soften or crystallise below 600 K.", "at_300_k_w_per_m_k": 0.145, "along_x_y_and_z_at_300_k_w_per_m_k": [0.157, 0.138, 0.139], "by_temperature_w_per_m_k": {"100 K": 0.136, "150 K": 0.141, "200 K": 0.143, "250 K": 0.144, "300 K": 0.145, "400 K": 0.145, "500 K": 0.146, "600 K": 0.146}, "notes_on_the_results": {"cautions": ["It had an imaginary mode of 8.7 cm⁻¹ at Γ, and was pushed along that and relaxed again."]}}, "run_times": ["r²SCAN+rVV10 relaxation, perturbation theory and Allen–Feldman sums in our DFT code (101 atoms): 6,619 s on 16 vCPUs (AMD EPYC)."]}